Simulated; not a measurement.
{"formula": "KAu(IO3)4", "space_group": "C2", "property": "phonon spectrum", "method": {"name": "harmonic phonons by finite displacements in r²SCAN", "program": "The DFT code for the forces and phonopy 4.13 for the dynamical matrices, with our own scripts for the force constants, their interpolation and the sums", "known_error": "In our tests of r²SCAN on insulators without moments, the highest optical frequency at Γ, without any longitudinal shift, was typically 1.3% from the measured one (91 crystals) and the entropy at 298 K 1.2% (62), with nine in ten within about 6 and 4%, but one soft polar mode was 30% too low. Those tests had phonopy's usual interpolation, and not this one, which hasn't been tested against measurement. It's least sure for the softest sound waves, which it can make too stiff or too soft, and so for the displacements, above all in layers, chains or molecules."}, "notes": ["The force constants are from frozen waves at 6 distinct wavevectors, on a superlattice that is at least 10 Å across. One further wave was calculated apart, and the interpolation doesn't use it.", "The LO–TO splitting is from Born charges and ε∞ found by perturbation theory with r²SCAN.", "The optical frequencies at Γ are without the shift of the longitudinal modes.", "The sums over the modes are given whether or not the crystal survives to each temperature, and leave out anharmonicity and thermal expansion.", "An instability between the calculated wavevectors could be missed, as could a weak one to a uniform strain.", "The Debye temperature is that of a Debye spectrum with the same mean frequency, and can lie far from the usual one, which rests on the sound waves.", "Wavevectors q are in the reciprocal axes of the conventional cell.", "The values leave out spin–orbit coupling.", "The remaining notes are on the crystal's structure and ground state.", "In our tests on compounds of Rh, Ir, Pd, Pt or Au with oxygen or a halogen, the gap in r²SCAN was typically 30 to 50% narrower than HSE06's, which may itself be too wide."], "values": {"has_imaginary_modes": false, "highest_frequency_cm-1": 826, "optical_frequencies_at_gamma_cm-1": [57, 59, 65, 82, 83, 87, 96, 98, 105, 115, 117, 118, 124, 128, 133, 150, 165, 171, 173, 188, 210, 216, 217, 233, 271, 280, 308, 316, 320, 328, 334, 338, 346, 361, 365, 505, 505, 519, 529, 596, 644, 652, 722, 738, 742, 762, 765, 782, 807, 814, 816], "highest_longitudinal_frequency_at_gamma_cm-1": 825, "frequencies_at_zone_boundary_cm-1": {"q = (1/2, 1/2, 1/2)": [30, 42, 49, 58, 60, 68, 72, 83, 85, 87, 98, 100, 107, 109, 116, 133, 138, 147, 155, 157, 163, 177, 184, 202, 214, 228, 255, 261, 295, 306, 314, 324, 328, 338, 342, 351, 354, 363, 508, 512, 524, 532, 606, 651, 665, 718, 752, 756, 766, 769, 780, 801, 807, 820], "q = (1, 0, 0)": [30, 48, 48, 52, 63, 70, 78, 81, 88, 92, 97, 101, 103, 107, 109, 130, 130, 144, 150, 163, 167, 183, 188, 197, 213, 228, 255, 262, 295, 296, 319, 321, 330, 339, 348, 355, 357, 361, 504, 511, 520, 530, 599, 657, 682, 716, 740, 745, 763, 790, 796, 807, 814, 818], "q = (0, 0, 1/2)": [34, 38, 40, 48, 57, 70, 74, 74, 83, 90, 98, 103, 107, 119, 126, 128, 141, 143, 154, 158, 165, 168, 185, 198, 216, 232, 245, 261, 276, 316, 322, 324, 329, 329, 349, 354, 361, 362, 504, 510, 519, 529, 597, 652, 675, 722, 747, 760, 762, 773, 801, 810, 823, 824], "q = (1/2, 1/2, 0)": [34, 41, 43, 49, 59, 67, 72, 78, 85, 95, 99, 106, 110, 118, 120, 123, 124, 136, 156, 165, 166, 183, 186, 206, 208, 225, 252, 265, 296, 299, 314, 324, 331, 335, 345, 354, 356, 368, 508, 512, 523, 532, 606, 650, 665, 719, 744, 747, 764, 773, 783, 801, 808, 818], "q = (1, 0, 1/2)": [39, 45, 50, 59, 62, 65, 72, 75, 91, 92, 93, 98, 107, 110, 122, 124, 129, 138, 161, 162, 168, 172, 191, 206, 209, 222, 233, 275, 298, 308, 316, 320, 333, 337, 340, 352, 362, 362, 505, 506, 520, 530, 598, 644, 662, 725, 746, 758, 770, 784, 792, 804, 808, 823]}, "dispersion_cm-1": {"(ζ, 0, 0)": {"ζ = 0": [0, 0, 0, 57, 59, 66, 82, 83, 87, 98, 98, 105, 115, 117, 122, 128, 128, 140, 150, 165, 171, 174, 188, 210, 216, 217, 233, 278, 280, 308, 316, 326, 328, 338, 345, 349, 361, 365, 505, 507, 521, 529, 610, 652, 674, 723, 738, 742, 762, 782, 805, 811, 816, 817], "ζ = 1/2*": [21, 28, 38, 54, 62, 65, 80, 81, 88, 92, 98, 104, 109, 114, 121, 124, 130, 142, 150, 163, 171, 178, 185, 205, 213, 226, 239, 274, 285, 305, 318, 321, 333, 335, 348, 350, 360, 364, 504, 509, 520, 529, 606, 654, 677, 720, 739, 744, 763, 784, 802, 808, 816, 818], "ζ = 1": [30, 48, 48, 52, 63, 70, 78, 81, 88, 92, 97, 101, 103, 107, 109, 130, 130, 144, 150, 163, 167, 183, 188, 197, 213, 228, 255, 262, 295, 296, 319, 321, 330, 339, 348, 355, 357, 361, 504, 511, 520, 530, 599, 657, 682, 716, 740, 745, 763, 790, 796, 807, 814, 818]}, "(0, ζ, 0)": {"ζ = 0": [0, 0, 0, 57, 59, 65, 82, 83, 88, 96, 100, 109, 115, 118, 119, 124, 131, 133, 150, 165, 172, 173, 188, 210, 216, 217, 239, 271, 288, 308, 320, 328, 334, 337, 346, 348, 364, 365, 505, 511, 519, 534, 596, 644, 663, 726, 739, 742, 762, 765, 789, 807, 815, 821], "ζ = 1/2*": [36, 39, 43, 46, 60, 67, 72, 78, 87, 96, 101, 108, 109, 112, 117, 125, 125, 136, 160, 162, 168, 182, 183, 208, 208, 226, 253, 265, 289, 303, 317, 320, 334, 336, 349, 351, 360, 362, 508, 512, 523, 533, 605, 655, 660, 719, 745, 747, 761, 773, 790, 792, 815, 816], "ζ = 1": [30, 48, 48, 52, 63, 70, 78, 81, 88, 92, 97, 101, 103, 107, 109, 130, 130, 144, 150, 163, 167, 183, 188, 197, 213, 228, 255, 262, 295, 296, 319, 321, 330, 339, 348, 355, 357, 361, 504, 511, 520, 530, 599, 657, 682, 716, 740, 745, 763, 790, 796, 807, 814, 818]}, "(0, 0, ζ)": {"ζ = 0": [0, 0, 0, 57, 62, 66, 83, 87, 87, 98, 101, 105, 115, 117, 121, 124, 128, 136, 150, 165, 171, 173, 188, 211, 216, 217, 233, 271, 280, 316, 320, 322, 328, 338, 338, 360, 361, 365, 505, 508, 519, 529, 597, 652, 675, 723, 738, 762, 762, 782, 801, 814, 816, 825], "ζ = 1/4*": [19, 21, 33, 54, 57, 67, 79, 83, 86, 95, 98, 103, 107, 120, 124, 129, 136, 140, 149, 162, 168, 171, 184, 205, 214, 230, 235, 267, 278, 316, 322, 322, 329, 332, 344, 357, 361, 363, 504, 509, 519, 529, 597, 652, 675, 722, 742, 761, 762, 777, 801, 811, 820, 824], "ζ = 1/2": [34, 38, 40, 48, 57, 70, 74, 74, 83, 90, 98, 103, 107, 119, 126, 128, 141, 143, 154, 158, 165, 168, 185, 198, 216, 232, 245, 261, 276, 316, 322, 324, 329, 329, 349, 354, 361, 362, 504, 510, 519, 529, 597, 652, 675, 722, 747, 760, 762, 773, 801, 810, 823, 824]}}, "density_of_states": {"bin_width_cm-1": 50, "percent_of_modes": [6, 15, 13, 9, 7, 5, 11, 6, 0, 0, 7, 0, 2, 3, 4, 7, 5]}, "mean_frequency_cm-1": 331, "mean_frequency_by_element_cm-1": {"K": 101, "Au": 151, "I": 188, "O": 413}, "debye_temperature_of_the_mean_frequency_K": 635, "widest_gap_cm-1": 135, "branch_groups": [{"branches": 38, "range_cm-1": [0, 368], "kinetic_energy_percent": {"O": 57, "I": 28}}, {"branches": 2, "range_cm-1": [503, 512], "kinetic_energy_percent": {"O": 86}}, {"branches": 2, "range_cm-1": [519, 534], "kinetic_energy_percent": {"O": 92}}, {"branches": 1, "range_cm-1": [596, 626], "kinetic_energy_percent": {"O": 92}}, {"branches": 2, "range_cm-1": [641, 684], "kinetic_energy_percent": {"O": 93}}, {"branches": 1, "range_cm-1": [716, 726], "kinetic_energy_percent": {"O": 95}}, {"branches": 8, "range_cm-1": [738, 826], "kinetic_energy_percent": {"O": 89, "I": 11}}], "zero_point_energy_meV_per_atom": 61.5, "vibrational_free_energy_meV_per_atom": {"50 K": 61, "100 K": 58, "200 K": 43, "298 K": 20, "600 K": -85, "1000 K": -281}, "vibrational_entropy_J_per_K_mol_atoms": {"50 K": 3.6, "100 K": 9.2, "200 K": 18.5, "298 K": 25.6, "600 K": 40.6, "1000 K": 52.8}, "isochoric_heat_capacity_J_per_K_mol_atoms": {"50 K": 5.7, "100 K": 10.6, "200 K": 16.3, "298 K": 19.4, "600 K": 23.1, "1000 K": 24.2}, "isochoric_specific_heat_at_298_K_J_per_g_K": 0.374, "mean_on_site_force_constant_N_per_m": {"K": 27, "Au": 489, "I": 571, "O": 218}, "rms_displacement_along_one_axis_at_298_K_Å": {"K": 0.166, "Au": 0.103, "I": 0.109, "O": 0.141}, "rms_displacement_along_one_axis_at_0_K_Å": {"K": 0.069, "Au": 0.033, "I": 0.038, "O": 0.068}, "rms_displacement_by_axis_at_298_K_Å": {"K": {"a": 0.144, "b": 0.169, "c": 0.192}, "Au": {"a": 0.096, "b": 0.103, "c": 0.11}, "I": {"a": 0.102, "b": 0.119, "c": 0.105}, "O": {"a": 0.137, "b": 0.144, "c": 0.143}}}, "structure": {"cell": {"a": 13.477, "b": 5.485, "c": 8.373, "beta": 108.96}, "sites": [["K", "2a", 0, -0.008, 0], ["Au", "2b", 0, 0.8187, 0.5], ["I", "4c", 0.1533, 0.506, 0.3423], ["I", "4c", 0.1786, 0.5553, 0.8341], ["O", "4c", 0.0263, 0.4297, 0.1983], ["O", "4c", 0.1029, 0.8366, 0.7308], ["O", "4c", 0.1177, 0.82, 0.4043], ["O", "4c", 0.15, 0.3466, 0.5291], ["O", "4c", 0.1984, 0.1473, 0.1888], ["O", "4c", 0.1962, 0.6819, 0.0409]], "relaxed_in": "r²SCAN", "starting_structure": "a calculated one from the Materials Project"}, "ground_state": {"method": "r²SCAN", "program": "dft", "energy_above_hull_meV_per_atom": 0, "magnetic_order": "none"}, "notes_on_the_results": {"notes": ["For the interpolation, each force constant, apart from the dipoles' part, which is summed by Ewald's method, is shared among its pair's periodic images, with weights that fall as the seventh power of their distance, and the shares are then adjusted to meet Born and Huang's conditions of rotational invariance and zero stress. That leaves the modes at the superlattice's own wavevectors as they were calculated.", "Calculated apart, the lowest mode is 11 cm⁻¹ at q = (1/4, 0, 0), where the interpolation gives 11.", "The zone's boundary is listed only where a wave doubles the cell. The softest mode there has 44% of its kinetic energy on I, 29% on Au and 21% on O. O moves furthest.", "The dispersion's lines are in the reciprocal axes of the conventional cell, and run from Γ up to the wave that doubles the primitive cell. A point with * is interpolated, which is least sure for the lowest branches, and can make a real mode imaginary, or an imaginary one real. At ζ = 0 the longitudinal modes have their shift for that direction."]}, "run_times": {"this_property": ["r²SCAN single point, 275 runs: from 6 s (18 atoms, 64 k-points) to 8.8 min (144 atoms, 18 k-points) on 16 vCPUs, summing to 4.4 h.", "r²SCAN DFPT permittivity and Born charges with their ground state (18 atoms, 50 k-points, further k-points of its own for the field's response): 20 s on 16 vCPUs (Intel Xeon).", "phonopy, phonon spectrum and thermal properties from given force constants (18 atoms): 7 s on 4 vCPUs (AMD EPYC).", "phonopy, phonon spectrum and thermal properties from given force constants (18 atoms): 68 s on 1 vCPU (Intel Xeon).", "phonopy, phonon density of states from given force constants (18 atoms): 26 s on 1 vCPU (Intel Xeon).", "phonopy, phonon dispersion from given force constants (18 atoms): 1 s on 1 vCPU (Intel Xeon).", "Together these used 70 vCPU-hours."]}}